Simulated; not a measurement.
{"formula": "Mn3Ga4", "space_group": "C2/m", "property": "relaxed structure and formation energy", "method": {"name": "r²SCAN", "program": "dft", "known_error": "On magnetic metals in our tests, it missed measured formation enthalpies by 0.08 eV per atom and volumes by 2% on average. Its competing phases and elements may have used any of our builds. Put on one zero, their energies agreed within 0.13 meV per atom in nine of ten, but about one magnetic run in fifty ended in another state."}, "notes": ["A learned potential took the relaxation's first steps, and DFT finished it. No distortion of lower symmetry was looked for, except any that an order of spins or orbitals brings, so the crystal may be unstable against one.", "The hull is built from a list of measured and predicted phases of these elements, in the same method. Most of those were relaxed by a learned potential and then loosely by DFT, which in a few left the potential's cell as it was.", "In our tests the cohesive energies of 22 transition metals missed by 0.4 eV per atom on average, and a compound carries its elements' errors in proportion.", "The states at the Fermi level are averaged over about 0.1 eV.", "A label such as Mn1 counts that element's sites, in the structure's order.", "The formation energy is relative to antiferromagnetic δ-Mn (lower in r²SCAN than its usual form) and α-Ga.", "Our list of phases has no other structure of this formula, so none was compared.", "r²SCAN can give a metal moments that are too large, or that the real one lacks, and can choose the wrong order.", "r²SCAN's large moments on Mn made several metals' volumes over 5% too large in our tests."], "caution": "Some of these results are doubtful; see the notes after them.", "values": {"formation_energy_eV_per_atom": -0.155, "energy_above_hull_meV_per_atom": 58, "cohesive_energy_eV_per_atom": 3.16, "band_gap_eV": 0.0, "states_at_fermi_level_per_eV_per_atom": 0.48, "unenhanced_sommerfeld_coefficient_mJ_per_K2_per_mol_of_atoms": 1.14, "density_g_per_cm3": 6.95, "volume_Å3_per_atom": 15.15, "magnetic_order": "antiferromagnetic", "kind_of_order_is_decided_in_this_method": true, "net_moment_μB_per_formula_unit": 0.0, "dimensions_of_bonding": 3, "is_polar": false, "nearest_neighbours_Å": {"Mn–Ga": 2.53, "Mn–Mn": 2.68}, "neighbours": {"Mn1": "4 Mn at 2.68 Å and 8 Ga (2 at 2.69, 4 at 2.72 and 2 at 2.74 Å)", "Mn2": "8 Ga at 2.59 to 2.80 Å and 3 Mn (1 at 2.77 and 2 at 2.79 Å)", "Mn3 and Mn4": "7 Ga at 2.53 to 2.65 Å and 4 Mn at 2.68 to 2.94 Å", "Ga1": "5 Mn at 2.59 to 2.80 Å and 5 Ga (1 at 2.75, 2 at 2.93 and 2 at 2.99 Å)", "Ga2": "6 Mn at 2.53 to 2.74 Å and 4 Ga (2 at 2.94 and 2 at 3.09 Å)", "Ga3": "6 Mn at 2.59 to 2.72 Å and 6 Ga at 2.88 to 3.09 Å", "Ga4": "5 Mn at 2.57 to 2.71 Å and 7 Ga at 2.61 to 3.29 Å"}, "lowest_mixture_of_other_formulas": [{"formula": "MnGa", "space_group": "P4/mmm", "share_of_atoms": 0.762, "formation_energy_eV_per_atom": -0.236, "structure_is_from": "the Materials Project"}, {"formula": "MnGa4", "space_group": "Im-3m", "share_of_atoms": 0.238, "formation_energy_eV_per_atom": -0.14, "structure_is_from": "the Materials Project"}], "energy_above_that_mixture_meV_per_atom": 58}, "structure": {"cell": {"a": 10.341, "b": 8.022, "c": 8.015, "beta": 106.83}, "sites": [["Mn", "2a", 0, 0, 0], ["Mn", "4i", 0.2326, 0, 0.6347], ["Mn", "4i", 0.4915, 0, 0.3181], ["Mn", "8j", 0.1346, 0.209, 0.849], ["Ga", "4i", 0.0335, 0, 0.3457], ["Ga", "4i", 0.2751, 0, 0.0623], ["Ga", "8j", 0.1107, 0.2878, 0.158], ["Ga", "8j", 0.1448, 0.2986, 0.5456]], "relaxed_in": "r²SCAN", "before_relaxation": {"source": "a guess, made by putting other elements into another crystal's structure, and relaxing or resizing it with learned potentials", "space_group": "C2/m", "cell": {"a": 10.294, "b": 7.911, "c": 8.066, "beta": 106.3}, "sites": [["Mn", "2a", 0, 0, 0], ["Mn", "4i", 0.2367, 0, 0.6324], ["Mn", "4i", 0.4927, 0, 0.3224], ["Mn", "8j", 0.1408, 0.2002, 0.8499], ["Ga", "4i", 0.0367, 0, 0.346], ["Ga", "4i", 0.2814, 0, 0.0756], ["Ga", "8j", 0.1068, 0.293, 0.1554], ["Ga", "8j", 0.1439, 0.2964, 0.5474]]}}, "notes_on_the_results": {"notes": ["In its magnetic order, a distortion shifts atoms by up to 0.06 Å, which is averaged out in the structure that is given."]}, "run_times": {"relaxation_and_ground_state": ["The learned potential PET-OMat, first guess at the structure, which DFT may not use (21 atoms): 11 s on 4 vCPUs (AMD EPYC).", "r²SCAN single point, 75 runs (spin-polarised): from 11 s (21 atoms, 45 k-points) to 1.7 min (42 atoms, 160 k-points) on 16 vCPUs (AMD EPYC), summing to 46 min.", "r²SCAN relaxation, 4 runs (spin-polarised): from 55 s (21 atoms, 147 k-points, 7 steps) to 84 s (21 atoms, 147 k-points, 6 steps) on 16 vCPUs (AMD EPYC), summing to 4.8 min.", "r²SCAN single point with band energies (42 atoms, 160 k-points, bands at 214 k-points, spin-polarised): 5.2 min on 16 vCPUs (AMD EPYC).", "Together these used 15 vCPU-hours."]}}